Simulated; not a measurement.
{"formula": "ScMo6S8", "space_group": "R-3", "property": "electric field gradients and quadrupole couplings", "method": {"name": "r²SCAN", "program": "dft", "known_error": "In our tests on 74 crystals, 83 quadrupole couplings of various elements lay typically 10% from the measured ones, and within 25% four times in five, though small ones can be far off."}, "notes": ["The gradients are for atoms at rest. Vzz is the tensor's principal value of largest size. A coupling is the size of eQVzz/h, for the isotope's tabulated quadrupole moment Q (Stone, IAEA, INDC(NDS)-0833, 2021). A site's number counts its element's sites in the structure's order."], "caution": "Some of these results are doubtful; see the notes after them.", "structure": {"cell": {"a": 9.144, "c": 11.024}, "sites": [["Sc", "3a", 0, 0, 0], ["Mo", "18f", 0.0192, 0.176, 0.3996], ["S", "6c", 0, 0, 0.2298], ["S", "18f", 0.0026, 0.6192, 0.748]], "relaxed_in": "r²SCAN", "starting_structure": "a calculated one from the Alexandria database"}, "values": {"sites": {"Sc": {"Vzz_1e21_V_per_m2": -7.18, "asymmetry": 0.0, "Vzz_axis": "along c (towards a neighbouring S)", "isotope": "45Sc", "quadrupole_coupling_size_MHz": 38.2, "highest_NQR_line_MHz": 8.19}, "Mo": {"Vzz_1e21_V_per_m2": 4.05, "asymmetry": 0.4, "isotope": "95Mo", "quadrupole_coupling_size_MHz": 2.15, "highest_NQR_line_MHz": 0.627}, "S1": {"Vzz_1e21_V_per_m2": 1.72, "asymmetry": 0.0, "isotope": "33S", "quadrupole_coupling_size_MHz": 2.88, "highest_NQR_line_MHz": 1.44}, "S2": {"Vzz_1e21_V_per_m2": -3.98, "asymmetry": 0.08, "isotope": "33S", "quadrupole_coupling_size_MHz": 6.68, "highest_NQR_line_MHz": 3.34}}}, "ground_state": {"method": "r²SCAN", "program": "dft", "energy_above_hull_meV_per_atom": 29, "magnetic_order": "none"}, "notes_on_the_results": {"notes": ["At Mo, S1 and S2, a coarser mesh of k-points may change the gradient by up to a quarter, or by 0.04 × 10²¹ V/m² where it is small.", "The remaining notes are on the crystal's structure and ground state.", "The crystal lies 29 meV per atom above another structure of this formula, one built by analogy with a form of LaMo₆S₈, in space group P1.", "The ground state's Fermi level lies about 0.2 eV below a gap of about 0.7 eV, with 1 hole between them for every 15 atoms."]}, "run_times": {"this_property": ["r²SCAN single point with electric field gradients, 2 runs (15 atoms): 8 s (432 k-points) and 13 s (686 k-points) on 16 vCPUs (AMD EPYC)."]}}